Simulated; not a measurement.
{"formula": "SrFeCoP2", "space_group": "I-4m2", "property": "relaxed structure and formation energy", "method": {"name": "r²SCAN", "program": "dft", "known_error": "On compounds other than oxides and halides in our tests, it missed measured formation enthalpies by 0.06 eV per atom and volumes by 1.6% on average. Its competing phases and elements may have used any of our builds. Put on one zero, their energies agreed within 0.13 meV per atom in nine of ten, but about one magnetic run in fifty ended in another state."}, "notes": ["A learned potential took the relaxation's first steps, and DFT finished it. No distortion of lower symmetry was looked for, except any that an order of spins or orbitals brings, so the crystal may be unstable against one.", "The hull is built from a list of measured and predicted phases of these elements, in the same method. Most of those were relaxed by a learned potential and then loosely by DFT, which in a few left the potential's cell as it was.", "In our tests the cohesive energies of 22 transition metals missed by 0.4 eV per atom on average, and a compound carries its elements' errors in proportion.", "The states at the Fermi level are averaged over about 0.1 eV.", "Our list of phases has no other structure of this formula, so none was compared.", "r²SCAN puts the magnetic metals Cr, Fe and Co too low in energy beside many of their compounds, so one that has been made can seem unstable, most of all where that element is among its competing phases. In our tests, the formation energies of CoSb, Co₂P, Zr₂Co, HfCo₂, FeGe, FeSi and Cr₃Si lay about 0.1 to 0.2 eV per atom above measured ones, but those of Pt's alloys with Cr or Fe (CrPt₃, FePt, FePt₃ and Fe₃Pt) lay about as far below."], "structure": {"cell": {"a": 3.724, "c": 11.764}, "sites": [["Sr", "2a", 0, 0, 0], ["Fe", "2c", 0, 0.5, 0.25], ["Co", "2d", 0, 0.5, 0.75], ["P", "4e", 0, 0, 0.3469]], "relaxed_in": "r²SCAN", "before_relaxation": {"source": "a calculated one from the Open Quantum Materials Database", "space_group": "I-4m2", "cell": {"a": 3.752, "c": 11.674}, "sites": [["Sr", "2a", 0, 0, 0], ["Fe", "2c", 0, 0.5, 0.25], ["Co", "2d", 0, 0.5, 0.75], ["P", "4e", 0, 0, 0.3492]]}}, "values": {"formation_energy_eV_per_atom": -0.802, "energy_above_hull_meV_per_atom": 15, "cohesive_energy_eV_per_atom": 4.39, "band_gap_eV": 0.0, "states_at_fermi_level_per_eV_per_atom": 0.36, "unenhanced_sommerfeld_coefficient_mJ_per_K2_per_mol_of_atoms": 0.85, "density_g_per_cm3": 5.38, "volume_Å3_per_atom": 16.31, "magnetic_order": "none", "dimensions_of_bonding": 3, "is_polar": false, "nearest_neighbours_Å": {"Co–P": 2.18, "Fe–P": 2.18, "Sr–P": 3.19}, "neighbours": {"Sr": "8 P at 3.19 Å [SrP₈ cube]", "Fe": "4 P at 2.18 Å and 4 Co at 2.63 Å [FeP₄ tetrahedron, angles 106 to 117°]", "Co": "4 P at 2.18 Å and 4 Fe at 2.63 Å [CoP₄ tetrahedron, angles 106 to 117°]", "P": "2 Fe at 2.18 Å, 2 Co at 2.18 Å and 4 Sr at 3.19 Å"}, "shortest_distances_of_other_pairs_Å": {"Sr–Fe": 3.48, "Sr–Co": 3.48, "Sr–Sr": 3.72, "Fe–Fe": 3.72, "Co–Co": 3.72}, "lowest_mixture_of_other_formulas": [{"formula": "SrCo2P2", "space_group": "I4/mmm", "share_of_atoms": 0.5, "formation_energy_eV_per_atom": -0.845, "structure_is_from": "the Materials Project"}, {"formula": "SrFe2P2", "space_group": "I4/mmm", "share_of_atoms": 0.5, "formation_energy_eV_per_atom": -0.789, "structure_is_from": "the Materials Project"}], "energy_above_that_mixture_meV_per_atom": 15}, "notes_on_the_results": {"notes": ["Through its 8 P, Sr shares faces with 4 Sr, edges with 4 Sr, 4 Fe and 4 Co, and corners with 8 Fe and 8 Co. Through its 4 P, Fe shares edges with 4 Sr and 4 Co, and corners with 8 Sr and 4 Fe (Fe–P–Fe 117°). Through its 4 P, Co shares edges with 4 Sr and 4 Fe, and corners with 8 Sr and 4 Co (Co–P–Co 117°).", "The formation energy is relative to fcc Sr (ferromagnetic in r²SCAN, unlike the real metal; the moments lower that metal by about 8 meV per Sr atom), ferromagnetic bcc Fe, ferromagnetic fcc Co (lower in r²SCAN than its usual form) and black P (measured enthalpies usually start from red P or else from white P, which lies higher).", "The relaxed crystal is itself among the listed phases, one from OQMD.", "This is the lowest state found from six collinear starts. With the two compared states relaxed and with the full k-points, the best magnetic state is antiferromagnetic, with moments of up to 1.9 μB, and lies 9.8 meV per Fe or Co atom higher."]}, "run_times": {"relaxation_and_ground_state": ["The learned potential PET-OMat, first guess at the structure, which DFT may not use (5 atoms): 11 s on 4 vCPUs (AMD EPYC).", "r²SCAN single point, 10 runs: from 6 s (5 atoms, 576 k-points, light settings) to 78 s (10 atoms, 288 k-points, spin-polarised, light settings) on 4 vCPUs (AMD EPYC), summing to 4.7 min.", "r²SCAN single point, 3 runs (10 atoms, spin-polarised): from 22 s to 26 s (both of those: 288 k-points, light settings) on 16 vCPUs (AMD EPYC), summing to 72 s.", "r²SCAN relaxation, 2 runs (5 atoms, 512 k-points, spin-polarised, 5 steps): 26 s each on 4 vCPUs (AMD EPYC).", "r²SCAN relaxation (10 atoms, 200 k-points, spin-polarised, 7 steps): 19 s on 16 vCPUs (AMD EPYC).", "r²SCAN single point, 2 runs (5 atoms, spin-polarised, light settings): 2.1 min (512 k-points) and 2.1 min (576 k-points) on 4 vCPUs (AMD EPYC).", "r²SCAN single point with band energies (5 atoms, 576 k-points, bands at 256 k-points): 24 s on 4 vCPUs (AMD EPYC).", "Together these used 65 vCPU-minutes."]}}